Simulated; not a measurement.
{"formula": "Ni2RhIr2", "space_group": "C2/m", "property": "relaxed structure and formation energy", "method": {"name": "r²SCAN", "program": "our DFT code", "known_error": "On magnetic metals in our tests, it missed measured formation enthalpies by 0.08 eV per atom and volumes by 2% on average. Its competing phases and elements may have used any of our builds. Put on one zero, their energies agreed within 0.13 meV per atom in nine of ten, but about one magnetic run in fifty ended in another state."}, "notes": ["A learned potential took the relaxation's first steps, and DFT finished it. No distortion of lower symmetry was looked for, except any that an order of spins or orbitals brings, so the crystal may be unstable against one.", "The values with spin–orbit coupling rest on a further run, with no atom moved and the spins started along c. All the others leave it out. In our tests on six compounds, our DFT code and VASP differed by 0.01 eV per atom on average in the coupling's effect on the formation energy.", "The hull is built from a list of measured and predicted phases of these elements, in the same method. Most of those were relaxed by a learned potential and then loosely by DFT, which in a few left the potential's cell as it was.", "In our tests the cohesive energies of 22 transition metals missed by 0.4 eV per atom on average, and a compound carries its elements' errors in proportion.", "The states at the Fermi level are averaged over about 0.1 eV.", "The formation energy is relative to ferromagnetic fcc Ni, fcc Rh and fcc Ir.", "Our list of phases has no other structure of this formula, so none was compared."], "caution": "Some of these results are doubtful; see the notes after them.", "values": {"formation_energy_eV_per_atom": 0.011, "energy_above_hull_meV_per_atom": 32, "cohesive_energy_eV_per_atom": 5.79, "band_gap_eV": 0.0, "states_at_fermi_level_per_eV_per_atom": 1.09, "unenhanced_sommerfeld_coefficient_mJ_per_K2_per_mol_of_atoms": 2.57, "density_g_per_cm3": 15.81, "volume_Å3_per_atom": 12.71, "magnetic_order": "antiferromagnetic", "kind_of_order_is_decided_in_this_method": false, "net_moment_μB_per_formula_unit": 0.0, "formation_energy_with_spin_orbit_eV_per_atom": 0.0, "band_gap_with_spin_orbit_eV": 0.0, "states_at_fermi_level_with_spin_orbit_per_eV_per_atom": 1.18, "dimensions_of_bonding": 3, "is_polar": false, "nearest_neighbours_Å": {"Ir–Ir": 2.56, "Ni–Ir": 2.58, "Ni–Rh": 2.61}, "neighbours": {"Ni": "6 Ir at 2.58 to 2.65 Å, 3 Rh at 2.61 Å and 3 Ni (1 at 2.61 and 2 at 2.64 Å) [cuboctahedron]", "Rh": "6 Ni at 2.61 Å and 6 Ir at 2.64 Å [cuboctahedron]", "Ir": "3 Ir (1 at 2.56 and 2 at 2.64 Å), 6 Ni at 2.58 to 2.65 Å and 3 Rh at 2.64 Å [cuboctahedron]"}, "shortest_distances_of_other_pairs_Å": {"Rh–Rh": 3.7}, "lowest_mixture_of_other_formulas": [{"formula": "NiIr", "space_group": "I4_1/amd", "share_of_atoms": 0.6, "formation_energy_eV_per_atom": -0.021, "structure_is_from": "Alexandria"}, {"formula": "Rh2Ir", "space_group": "Immm", "share_of_atoms": 0.3, "formation_energy_eV_per_atom": -0.025, "structure_is_from": "Alexandria"}, {"formula": "Ni", "share_of_atoms": 0.1}], "energy_above_that_mixture_meV_per_atom": 32}, "structure": {"cell": {"a": 8.212, "b": 3.696, "c": 5.824, "beta": 134.04}, "sites": [["Ni", "4i", 0.3996, 0, 0.2017], ["Rh", "2a", 0, 0, 0], ["Ir", "4i", 0.1968, 0, 0.6004]], "relaxed_in": "r²SCAN", "before_relaxation": {"source": "a calculated one from the Alexandria database", "space_group": "C2/m", "cell": {"a": 8.296, "b": 3.736, "c": 5.883, "beta": 134.08}, "sites": [["Ni", "4i", 0.4006, 0, 0.203], ["Rh", "2a", 0, 0, 0], ["Ir", "4i", 0.1972, 0, 0.6005]]}}, "notes_on_the_results": {"notes": ["The magnetic order is undecided, since the lowest states are too close to rank with confidence. DFT often gives a metal weak moments that the real one lacks, so this one's may not be real.", "The moments vanish in a run with spin–orbit coupling, so the magnetic order that is given may exist only without it."]}, "run_times": {"relaxation_and_ground_state": ["The learned potential PET-OMat, first guess at the structure, which DFT may not use (5 atoms): 7 s on 4 vCPUs (AMD EPYC).", "Our DFT code, r²SCAN single point, 7 runs (5 atoms): from 8 s (500 k-points, light settings) to 24 s (500 k-points, spin-polarised, light settings) on 4 vCPUs (AMD EPYC), summing to 1.8 min.", "Our DFT code, r²SCAN single point, 8 runs (spin-polarised): from 10 s to 24 s (both of those: 10 atoms, 288 k-points, light settings) on 16 vCPUs (AMD EPYC), summing to 2.1 min.", "Our DFT code, r²SCAN relaxation, 3 runs: from 13 s (5 atoms, 1,296 k-points, 5 steps) to 38 s (10 atoms, 648 k-points, spin-polarised, 5 steps) on 16 vCPUs (AMD EPYC), summing to 70 s.", "Our DFT code, r²SCAN single point, 4 runs (10 atoms, 288 k-points, spin-polarised, light settings): 40 to 53 s each on 16 vCPUs (AMD EPYC), summing to 3.1 min.", "Our DFT code, r²SCAN single point with band energies (10 atoms, 648 k-points, bands at 414 k-points, spin-polarised): 41 s on 16 vCPUs (AMD EPYC).", "Our DFT code, r²SCAN single point with density of states (10 atoms, 192 k-points, 1,536-point k-mesh for the density of states, spin-polarised): 37 s on 16 vCPUs (AMD EPYC).", "Our DFT code, r²SCAN+SOC single point with density of states, 2 runs (10 atoms, 192 k-points, 1,536-point k-mesh for the density of states): 2.0 to 2.7 min each on 16 vCPUs (AMD EPYC).", "Our DFT code, r²SCAN+SOC single point with density of states (10 atoms, 192 k-points, 1,536-point k-mesh for the density of states): 9.0 min on 32 vCPUs (AMD EPYC).", "Together these used 8.2 vCPU-hours."]}}